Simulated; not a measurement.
{"formula": "C30H32N4O2S2", "space_group": "P-1", "property": "orbital make-up of the electronic states", "method": {"name": "r²SCAN+rVV10, with Löwdin's projections of the states", "program": "our DFT code", "known_error": "In our tests on 61 crystals, our DFT code and VASP agreed within 0.05 eV on a centre and 1 point on a share nine times in ten, but another choice of orbitals often changes a share by 10 to 60% of itself, and typically moves a centre by 0.1 eV, or by 0.3 for an early metal's d and 0.7 for a metal's p."}, "notes": ["Our DFT code projects the states on free atoms' orbitals, made orthogonal by Löwdin's method, and our own script averages over energy, so counts and shares are approximate.", "A shell's centre is the mean energy of the middle 80% of its filled states, over all its element's atoms, and its marks are the means around their 10% and 90% points. Its count includes its share of the bonds, so a formally empty shell has one too.", "Energies are from the valence-band top, and states are counted down to −12 eV. A shell may have gaps between its marks, so its centre is a mean and needn't be a level. Weight in a distant band can pull a mark far out, and the centre too.", "The shares of the highest filled and the lowest empty state are means over any states that are degenerate with them. Those within 0.3 eV can differ, since a flatter band nearby can outweigh that state.", "The rest of the states lies in shells that aren't named, such as most elements' outer s, or in no orbital, as between the atoms.", "The remaining notes are on the crystal's structure and ground state.", "In a crystal of molecules, the gap in r²SCAN+rVV10 was typically 35 to 45% narrower than by G₀W₀ in our tests."], "caution": "Some of these results are doubtful; see the notes after them.", "values": {"filled_shells": {"C 2p": {"electrons_per_atom": 2.8, "centre_eV": -5.03, "lower_mark_eV": -9.5, "upper_mark_eV": -1.3}, "H 1s": {"electrons_per_atom": 0.7, "centre_eV": -5.93, "lower_mark_eV": -10.3, "upper_mark_eV": -3.2}, "O 2p": {"electrons_per_atom": 4.3, "centre_eV": -5.42, "lower_mark_eV": -10.1, "upper_mark_eV": -1.9}, "N 2p": {"electrons_per_atom": 3.6, "centre_eV": -5.05, "lower_mark_eV": -10.3, "upper_mark_eV": -1.0}, "S 3p": {"electrons_per_atom": 4.4, "centre_eV": -1.24, "lower_mark_eV": -5.2, "upper_mark_eV": -0.2}}, "shares_within_0.3_eV_of_the_valence_band_top_percent": {"S 3p": 48, "C 2p": 34, "N 2p": 15, "O 2p": 1, "the rest": 2}, "shares_within_0.3_eV_of_the_conduction_band_bottom_percent": {"C 2p": 77, "N 2p": 19, "the rest": 3}, "shares_of_the_highest_filled_state_percent": {"C 2p": 44, "S 3p": 34, "N 2p": 20, "O 2p": 1, "the rest": 1}, "shares_of_the_lowest_empty_state_percent": {"C 2p": 77, "N 2p": 19, "the rest": 4}}, "structure": {"cell": {"a": 7.732, "b": 9.207, "c": 9.783, "alpha": 97.84, "beta": 109.85, "gamma": 92.14}, "sites": [["C", "2i", 0.0615, 0.2487, 0.1969], ["C", "2i", 0.0743, 0.999, 0.0608], ["C", "2i", 0.1263, 0.3474, 0.3268], ["C", "2i", 0.1342, 0.1117, 0.1906], ["C", "2i", 0.1699, 0.3047, 0.8014], ["C", "2i", 0.2016, 0.4363, 0.919], ["C", "2i", 0.2127, 0.8337, 0.5424], ["C", "2i", 0.2315, 0.9445, 0.6594], ["C", "2i", 0.2707, 0.0844, 0.3187], ["C", "2i", 0.2882, 0.7016, 0.5674], ["C", "2i", 0.3256, 0.9204, 0.8019], ["C", "2i", 0.3265, 0.1904, 0.4438], ["C", "2i", 0.3845, 0.6775, 0.7107], ["C", "2i", 0.4012, 0.788, 0.8291], ["C", "2i", 0.4057, 0.5038, 0.169], ["H", "2i", 0.0439, 0.7216, 0.8982], ["H", "2i", 0.076, 0.3291, 0.6971], ["H", "2i", 0.0708, 0.4537, 0.3331], ["H", "2i", 0.0774, 0.456, 0.9452], ["H", "2i", 0.1084, 0.2093, 0.8293], ["H", "2i", 0.1577, 0.9059, 0.0668], ["H", "2i", 0.1427, 0.8513, 0.4304], ["H", "2i", 0.1737, 0.048, 0.6389], ["H", "2i", 0.2495, 0.5366, 0.8897], ["H", "2i", 0.2991, 0.2775, 0.7862], ["H", "2i", 0.281, 0.6186, 0.4752], ["H", "2i", 0.3343, 0.9813, 0.32], ["H", "2i", 0.3396, 1.0052, 0.8946], ["H", "2i", 0.4022, 0.4623, 0.6273], ["H", "2i", 0.4328, 0.1718, 0.5441], ["H", "2i", 0.4705, 0.7715, 0.9411], ["O", "2i", 0.3441, 0.4036, 0.0485], ["N", "2i", 0.2579, 0.3214, 0.4496], ["N", "2i", 0.4578, 0.5397, 0.7212], ["S", "2i", 0.3239, 0.6687, 0.1864]], "relaxed_in": "r²SCAN+rVV10", "starting_structure": "a measured one from the Crystallography Open Database"}, "ground_state": {"method": "r²SCAN+rVV10", "program": "our DFT code", "energy_above_hull_meV_per_atom": 184, "magnetic_order": "none"}, "notes_on_the_results": {"notes": ["What a shell has below the lowest energy that is counted, as in the 2s bands of N, O and F, is left out, so its count can be short. That limit may run through a band here, so the marks and centres of H 1s, O 2p and N 2p may depend on it.", "The remaining notes are on the crystal's structure and ground state.", "Its volume ends 6% smaller than in the measured structure from which it began. The calculation leaves out thermal and zero-point expansion."]}, "run_times": {"this_property": ["Our DFT code, r²SCAN+rVV10 single point with density of states (70 atoms, 36 k-points, 288-point k-mesh for the density of states): 3.4 min on 16 vCPUs (Intel Xeon)."]}}